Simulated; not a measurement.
{"formula": "CsKPtSe2", "space_group": "Imm2", "property": "effective masses", "method": {"name": "r²SCAN+rVV10 without spin–orbit coupling or phonons, as the bare bands' conductivity masses, averaged over each edge's carriers at 300 K", "program": "The DFT code and BoltzTraP2 26.3.1", "known_error": "In our tests against HSE06 with spin–orbit coupling, r²SCAN's mean masses were 8% off for the electrons of 12 semiconductors and 13% off for the holes of nine, which were mostly too light."}, "notes": ["A carrier's mass is the harmonic mean over directions.", "The distance to the next band is the least at one k-point, among the states within 0.1 eV of the edge.", "Coordinates of k are in the reciprocal axes of the conventional cell.", "The remaining notes are on the crystal's structure and ground state.", "The gap in r²SCAN+rVV10 is typically 20 to 30% too narrow, by our tests."], "values": {"electron_mass_mₑ": 0.78, "electron_masses_by_direction_mₑ": {"along a": 0.43, "along b": 0.73, "along c": 5.8}, "electron_density_of_states_mass_mₑ": 2.6, "effective_density_of_conduction_states_at_300_K_per_cm3": 1e+20, "conduction_bottom_at": "near k = (0.27, 0.48, 0)", "distance_to_the_next_conduction_band_eV": 1.84, "hole_mass_mₑ": 1.2, "hole_masses_by_direction_mₑ": {"along a": 0.87, "along b": 0.96, "along c": 3.6}, "hole_density_of_states_mass_mₑ": 1.4, "effective_density_of_valence_states_at_300_K_per_cm3": 4e+19, "valence_top_at": "Γ", "distance_to_the_next_valence_band_eV": 0.8}, "structure": {"cell": {"a": 3.792, "b": 7.657, "c": 10.147}, "sites": [["Cs", "2a", 0, 0, 0], ["K", "2a", 0, 0, 0.3956], ["Pt", "2b", 0, 0.5, 0.1911], ["Se", "4d", 0, 0.2114, 0.6912]], "relaxed_in": "r²SCAN+rVV10", "starting_structure": "a calculated one from the Open Quantum Materials Database"}, "ground_state": {"method": "r²SCAN+rVV10", "program": "dft", "energy_above_hull_meV_per_atom": 27, "magnetic_order": "none"}, "run_times": {"this_property": ["r²SCAN+rVV10 single point with band energies, 3 runs (5 atoms, 72 k-points): from 5 s (bands at 1 k-point) to 18 s (bands at 77 k-points) on 4 vCPUs (Intel Xeon), summing to 34 s.", "r²SCAN+rVV10 single point with band energies, 4 runs (5 atoms, 72 k-points): from 5 s (bands at 320 k-points) to 7 s (bands at 261 k-points) on 16 vCPUs, summing to 24 s.", "BoltzTraP2, band interpolation and Boltzmann transport (5 atoms, 2 bands, 646 irreducible k-points): 28 s on 4 vCPUs (Intel Xeon).", "Together these used 11 vCPU-minutes."]}}